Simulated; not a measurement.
{"formula": "VP5O15", "space_group": "P2_1/m", "property": "band gap", "method": {"name": "HSE06, without phonons or spin–orbit coupling", "program": "dft", "known_error": "In our tests on seven magnetic oxides of Ti or V, HSE06's gap was 0.9 to 2.2 eV wider than the measured one."}, "notes": ["Whether the gap is direct is judged in the zone of the magnetic cell, which is twice as large as the crystal's primitive cell and folds its bands.", "HSE06 can hold up moments and open a false gap in a compound that is really a metal, as many with one d electron or a mixed valence are.", "The remaining notes are on the crystal's structure and ground state.", "Without a U, r²SCAN+rVV10 can turn an insulating oxide or halide with moments into a metal.", "r²SCAN+rVV10 can give a metal moments that are too large, or that the real one lacks, and can choose the wrong order."], "caution": "The crystal's structure or ground state is in some doubt; see the notes after the results.", "values": {"band_gap_eV": 1.72, "gap_type": "indirect, but nearly direct", "least_direct_gap_eV": 1.75, "sizes_of_the_largest_moments_within_atomic_spheres_μB": {"V": 0.79, "O": 0.38}}, "structure": {"cell": {"a": 5.06, "b": 13.468, "c": 8.598, "beta": 102.86}, "sites": [["V", "2a", 0, 0, 0], ["P", "2e", -0.035, 0.25, 0.5163], ["P", "4f", 0.1606, 0.5739, 0.679], ["P", "4f", 0.5017, 0.6408, 0.9843], ["O", "2e", 0.1566, 0.25, 0.676], ["O", "2e", 0.5566, 0.25, 0.9654], ["O", "2e", 0.678, 0.25, 0.535], ["O", "4f", -0.0088, 0.5315, 0.7928], ["O", "4f", 0.027, 0.1607, 0.4082], ["O", "4f", 0.1986, 0.1229, 0.9783], ["O", "4f", 0.2815, 0.5064, 0.5841], ["O", "4f", 0.3379, 0.5722, 0.0638], ["O", "4f", 0.3912, 0.6399, 0.7987]], "relaxed_in": "r²SCAN+rVV10", "starting_structure": "a calculated one from the Materials Project"}, "ground_state": {"method": "r²SCAN+rVV10", "program": "dft", "energy_above_hull_meV_per_atom": 106, "band_gap_eV": 0.0, "magnetic_order": "antiferromagnetic", "kind_of_order_is_decided_in_this_method": false}, "notes_on_the_results": {"notes": ["The structure was relaxed as a metal's, since r²SCAN+rVV10 leaves it no gap.", "The remaining notes are on the crystal's structure and ground state.", "The crystal's relaxation moved far from the starting structure.", "The magnetic order is undecided, since the lowest states are too close to rank with confidence.", "The ground state's Fermi level lies about 0.3 eV above a gap of about 0.4 eV, with 4 electrons between them for every 84 atoms, and less than 0.1 eV below a gap of about 0.8 eV, with 4 holes between them for every 84 atoms."]}, "run_times": {"this_property": ["HSE06 single point with band energies, 2 runs (84 atoms, 4 k-points, spin-polarised): 2.2 min (bands at 5 k-points) and 3.7 min (bands at 6 k-points) on 32 vCPUs (Intel Xeon)."]}}